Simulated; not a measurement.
{"formula": "BaPdIn2", "space_group": "Cmcm", "property": "surface energy and work function", "of": {"face": "(1 0 0)", "termination": "BaPdIn2, with BaPdIn2 at 2.29 Å beneath it as cut"}, "method": {"name": "r²SCAN on a slab", "program": "dft", "known_error": "In our r²SCAN tests, work functions were 0.2 eV too low on average and up to 0.7 (37 faces of 16 crystals), and five elements' mean surface energies within 21% of measurement; compounds' are untested."}, "notes": ["The surface stress is rough: in our test on one face of a metal, it went from 0.8 to 1.9 N/m with the mesh and the thickness.", "The cut breaks 16.7 Ba–In (3.67 to 3.77 Å), 8.4 Pd–In (2.84 Å), 4.2 Ba–Pd (3.55 Å) and 4.2 In–In (3.14 Å) bonds per nm², for the two new faces together.", "The slab is bare and stoichiometric. A learned potential (PET-OMat) chose its cut and starting positions, from which r²SCAN relaxed it. A reconstruction may have been missed, and no other thickness was tried."], "values": {"surface_energy_J_per_m2": 0.86, "work_function_eV": 3.5, "tensile_surface_stress_averaged_over_directions_N_per_m": 0.6, "outer_atoms_move_out_from_slab_middle_A": {"Ba": -0.09, "Pd": -0.21, "In": 0.02}}, "structure": {"cell": {"a": 4.571, "b": 11.886, "c": 8.051}, "sites": [["Ba", "4c", 0, 0.0471, 0.25], ["Pd", "4c", 0, 0.7756, 0.25], ["In", "8f", 0, 0.3315, 0.0575]], "relaxed_in": "r²SCAN", "starting_structure": "a calculated one from the Materials Project", "slab": {"atoms": 40, "thickness_A": 11.4, "surface_cell": {"a": 8.05, "b": 11.89, "gamma": 90.0}}}, "ground_state": {"method": "r²SCAN", "program": "dft", "energy_above_hull_meV_per_atom": 0, "magnetic_order": "none"}, "run_times": {"this_property": ["The learned potential PET-OMat, first guess at the structure, which DFT may not use (8 atoms): 10 s on 4 vCPUs (Intel Xeon).", "The learned potential PET-OMat, screening and relaxations of candidate slabs, 3 runs (at most 112 atoms): from 27 s (1 face) to 2.0 min (13 faces) on 16 vCPUs, summing to 3.0 min.", "r²SCAN relaxation in a fixed cell, 3 runs (cell with vacuum): from 34 s (16 atoms, 64 k-points, 4 steps) to 57 s (40 atoms, 20 k-points, 7 steps) on 16 vCPUs, summing to 2.2 min.", "r²SCAN single point, 6 runs: from 15 s (8 atoms, 924 k-points) to 42 s (8 atoms, 1,015 k-points) on 16 vCPUs, summing to 3.1 min.", "Together these used 2.2 vCPU-hours.", "These runs were for 3 cuts of its faces together."]}}